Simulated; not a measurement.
{"formula": "CaAl2O(BO3)2", "space_group": "R-3c", "property": "barrier to an ion's migration", "of": {"ion": "Ca", "charge": 2, "mechanism": "interstitial", "path": "the easiest"}, "method": {"name": "r²SCAN in a supercell, on paths from nudged elastic bands in the learned potential PET-MAD", "program": "The DFT code, with UPET 0.3.1 and ASE 3.30 for the paths", "known_error": "For insulators' own interstitials we have compared only four barriers with measurements, and plain r²SCAN was 0.2 to 0.4 eV too low for F in three fluorites, and 0.06 for Ag in AgBr; the highest of those barriers is about 1.0 eV."}, "notes": ["The barrier is the least energy, above the lowest form of one isolated interstitial, at which the hops that were found join into an endless path. The energy to make the interstitial, its binding to other defects, and zero-point motion are left out.", "The supercell has 96 atoms and repeats every 9.6 Å, with the crystal's lattice held. The interstitial is made by adding Ca²⁺, against a uniform background charge, so no polaron goes with it.", "The potential's own figures, the hops' lengths and the size corrections come from structures that the learned potential PET-MAD relaxed and DFT didn't. The potential was trained on r²SCAN, and has no notion of charge.", "Each energy has its own size correction, for the strain between the defect and its periodic copies, which the potential finds in a cell of 288 atoms.", "The search follows a limited number of forms and hops, and can miss a lower path.", "Fixed settings of the search for hops, unless a run says otherwise: BFGS relaxes the defect's forms to 0.015 eV/Å or for 150 steps, whichever comes first. Each hop is first relaxed halfway along, in up to 5 of the roomiest ways past the atoms in between. Only hops that may bear on a barrier, and a few more, get a band, by one of those ways. Another way gets one only if its middle lies below that band's top, so a lower way can be missed. A band starts with 5 to 9 images between its ends, and has springs of 1 eV/Å² and the improved tangent. FIRE moves it to 0.3 eV/Å or for 25 steps, and then, with its top image climbing and looser limits for the others, to 0.04 eV/Å or for 80 steps. A band that passes a resting place is split there. A top image that hasn't settled is then moved on its own, by BFGS. A hop is given up if its ends relax to other places, if over 0.12 eV/Å is left on its top image, or if an atom jumps over 2.2 Å between images. In a larger cell BFGS relaxes each form and saddle to 0.01 eV/Å or for 110 steps, with a saddle kept from moving along its unstable mode, or along its band if none is found. It counts as lost there if its fastest atom's distance to one of its 4 nearest neighbours changes by over 0.3 Å. Any band still running 120 minutes into the search is stopped, and so is any relaxation at 180 minutes.", "Fixed settings of the denser bands in PET-MAD: up to 12 hops that still have no saddle, and may decide the easiest path or the barrier that was asked for, get such bands from two starts, and keep the lower. Those have 7 to 35 images between their ends, whatever number the run has set, and springs of 5 eV/Å². FIRE moves them whole for up to 250 steps, and only then do their top images climb, by BFGS. They are given up 220 minutes into the search, and in this potential the search's other two limits on time are 180 minutes longer than usual.", "Fixed settings of DFT's correction of a hop: it takes up to 10 quasi-Newton steps, which start from the potential's force constants and move no atom over 0.2 Å. They end once the next is predicted to change the energy by under 0.02 eV, or 0.06 after the last that is allowed, and that change is added. A saddle whose first forces reach 0.15 eV/Å (rms) is also tested by a step off it, if any step is left.", "The remaining notes are on the crystal's structure and ground state.", "The gap in r²SCAN is typically 20 to 30% too narrow, by our tests."], "values": {"barrier_eV": 1.11, "path_crosses_the_crystal": "in the ab plane", "hops_calculated_in_DFT": [{"between": "two like interstitial sites", "length_Å": 2.84, "saddle_above_the_lowest_form_eV": 1.11}], "neighbours_of_the_moving_ion": {"at_the_limiting_saddle": "4 O at 2.27 to 2.38 Å and 2 B at 2.87 Å", "nearest_other_atom_there": "O at 2.98 Å", "nearest_O_there_had_they_not_moved": "2.40 to 2.60 Å"}, "size_correction_in_the_barrier_eV": 0.1, "by_the_learned_potential_alone": {"barrier_eV": 1.04, "energies_along_the_limiting_hop_without_size_correction_eV": [0.0, 0.07, 0.49, 0.94, 0.51, 0.09, 0.0], "limiting_hop_bows_by_Å": 0.0}}, "structure": {"cell": {"a": 4.821, "c": 46.675}, "sites": [["Ca", "6b", 0, 0, 0], ["Al", "12c", 0, 0, 0.2141], ["B", "12c", 0, 0, 0.1343], ["O", "6a", 0, 0, 0.25], ["O", "36f", 0.0316, 0.4032, 0.0314]], "relaxed_in": "r²SCAN", "starting_structure": "a calculated one from the Materials Project"}, "ground_state": {"method": "r²SCAN", "program": "dft", "energy_above_hull_meV_per_atom": 20, "magnetic_order": "none"}, "notes_on_the_results": {"notes": ["As the potential relaxes it, without DFT, the interstitial is at (0.00, 0.00, 0.08), with 6 O at 2.34 to 2.64 Å, 1 more O at 3.06 Å, 1 B at 2.85 Å and 6 Al at 3.07 to 3.42 Å.", "On the potential's interstitial and saddle, r²SCAN found forces of 0.14 eV/Å (rms). Relaxing them in r²SCAN moved atoms by up to 0.06 Å. That took 1 step for the interstitial and 1 step for the saddle.", "Of 3 candidate hops, the potential has a finished band for each. With no correction for the cell's size, it has the limiting hop's top at 0.94 eV. The lowest hop that this calculation left to the potential is one in which 2 atoms move, but not in step, by 3.54 and 3.54 Å, with its top at 2.06 eV.", "Joining hops into one network in all three directions takes 1.97 eV, by a calculation that rests partly on structures which only the potential relaxed.", "In the supercell the potential has 0.94 eV for the saddle that limits its own easiest path, and on the same structures, with no atom moved, a second potential, PET-OMat, has 0.85 eV."]}, "run_times": {"this_property": ["The learned potential PET-MAD, relaxations and nudged elastic bands for an interstitial's hops, then single points of the smaller cell in PET-OMat (97 atoms, at least 3 paths, minima and saddles relaxed again with 289 atoms): 32 min on 16 vCPUs (AMD EPYC).", "The learned potential PET-MAD, finite-difference Hessian to precondition DFT's steps, 2 runs (97 atoms): 2.8 to 2.9 min each on 4 vCPUs (AMD EPYC).", "r²SCAN single point, 4 runs (97 atoms, 1 k-point, charged cell): 25 to 35 s each on 4 vCPUs (AMD EPYC), summing to 2.0 min.", "Together these used 9.1 vCPU-hours."]}}